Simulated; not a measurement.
{"title": "HF adding across the Si–N back bond (to *NH) of (*N)₂(*NH)SiF, with NH₃ as the proton's relay, on β-Si₃N₄(0001) with 6.0 F and 6.0 NH per nm²", "sort": "addition across a back bond", "process": "chemical etching, by neutral molecules or atoms in a vacuum, with no ions, light or solvent", "equation": "(*N)₂(*NH)SiF + HF(g) + NH₃(g) → (*N)₂SiF₂···*NH₂ + NH₃(g)", "notation": "A star marks an atom that is bound to the rest of the solid, a dot a dangling bond, and (g) one molecule or atom in the gas.", "surface": "β-Si₃N₄(0001) with 6.0 F and 6.0 NH per nm².", "molecules": ["HF, hydrogen fluoride", "NH₃, ammonia"], "series": [{"series": "A molecule breaks one of a surface atom's bonds (the etchant: HF; the surface: β-Si₃N₄(0001) with 6.0 F and 6.0 NH per nm²; the site: 1; the bond: to *NH (a back bond); the atom's end groups: F; the atom's bonds to the solid: 3)", "what_changes": "the proton's relay", "here": "NH₃"}, {"series": "A molecule breaks one of a surface atom's bonds (the etchant: HF; the proton's relay: NH₃; the surface: β-Si₃N₄(0001) with 6.0 F and 6.0 NH per nm²; the site: 1; the atom's end groups: F; the atom's bonds to the solid: 3; the kind of bond: one to the solid)", "what_changes": "the bond", "here": "to *NH (a back bond)"}, {"series": "A molecule breaks one of a surface atom's bonds (the etchant: HF; the proton's relay: NH₃; the atom's end groups: F; the atom's bonds to the solid: 3; the kind of bond: one to the solid)", "what_changes": "the surface and its site, and where an atom has unlike bonds the one that breaks", "here": "β-Si₃N₄(0001) with 6.0 F and 6.0 NH per nm²; site 1; (*N)₂(*NH)SiF; bond to *NH (a back bond)"}, {"series": "A molecule breaks one of a surface atom's bonds (the etchant: HF; the proton's relay: NH₃; the surface: β-Si₃N₄(0001) with 6.0 F and 6.0 NH per nm²; the site: 1; the atom's end groups at first: F; the kind of bond: one to the solid; the earlier steps' gas: HF)", "what_changes": "the number of earlier steps on that atom, and where an atom has unlike bonds the one that breaks", "here": "0, (*N)₂(*NH)SiF, bond to *NH (a back bond)"}], "method": {"slab": "The slab was cut from the bulk crystal, with five atomic planes. Its lowest layers are held at the bulk's places, and their cut bonds are capped with H. Its top was annealed with the learned potential PET-MAD-S 1.6, and r²SCAN+rVV10 then chose among several forms. For this record DFT relaxed all but the 60 held atoms of the slab's 141 (Si₄₅N₆₀H₂₇F₉), in a periodic cell of 13.16 by 13.16 Å at 120° (1.50 nm²) that is 25 Å high. The cell's sides and the held atoms' places were set beforehand, with our DFT code, another plane-wave PAW code.", "dft": "Plane-wave PAW DFT in VASP 6.6.1, with a cutoff of 500 eV, the Γ point alone, Gaussian smearing of 0.01 eV and a dipole correction. Each gas is one molecule in a box, at the same cutoff. The PAW datasets are VASP's F_GW_new, H_GW, N_GW_new and Si, whose projectors are applied in real space on slabs. Structures were converged on r²SCAN+rVV10's own forces, to 0.03 eV/Å unless a doubt says otherwise, by our optimiser, in which a learned potential only chooses the next point. Each energy is then a single point from a fresh start, with its total moment held at a whole number. Where a closed shell on a slab had orbitals that polarise easily, or a narrow gap, a start with opposed moments was tried too, and a triplet if that won, if the gap was narrow or, in r²SCAN+rVV10, if one atom had filled and empty levels close together. A molecule with a small gap was tried at other total moments. Other methods began from r²SCAN+rVV10's moments, and on a slab kept an open shell's total. The lowest state is given, and that search can miss a lower one. The values in HSE06-D3(BJ), rev-vdW-DF2 and RPBE are such single points on r²SCAN+rVV10's structures, and not those methods' own minima or saddles. RPBE has no dispersion term, so can put a state that dispersion binds, as it does a large adsorbed molecule, far too high. Short launches in RPBE start each run, seed its spins, and print the charges of r²SCAN+rVV10's orbitals, which they then hold still. Their energies and forces, of which VASP can warn, aren't used. HSE06's exact exchange is on VASP's coarser grid (PRECFOCK = Fast), which by an estimate puts about 1% of such cases off by 0.02 to 0.05 eV, or over 10% of a small value.", "search": "Paths were searched with the potential PET-MAD (PET-MAD-S 1.6, learned from r²SCAN without spin), with D3(BJ) added. From 1 choice of reacting atoms it relaxed 152 poses with the bonds half made, tried to climb from 2 of them to saddles, and drove the bonds from 16 other starts, and found 18 paths, repeats included. 5 of the lowest paths were then tried in DFT. The record gives one that runs downhill from the gas if there is one, and otherwise the lowest, preferring those without side reactions. Each saddle has a negative curvature in DFT, and was followed down on both sides. A lower path, or another reaction altogether, may exist. Any barrier between the gas and the path's start wasn't searched for in DFT. Beside those counts, a second search from 22 new starts, with another learned potential, offered DFT two further paths. The lowest product was also sought by a second search, from new starts. Adsorbed forms were then sought again, by 234 relaxations on PET-MAD, this time also keeping those in which a proton passes to a base. DFT relaxed none of the new forms.", "clusters": "A value “on a cluster” is the slab's in HSE06-D3(BJ), plus the named method's less HSE06-D3(BJ)'s on H12F2N4Si2, which is cut from each structure around the reacting atoms, with H on its 7 cut bonds. A gas is its own cluster. Those runs are PySCF's, all-electron and scalar-relativistic (X2C), with density fitting and no counterpoise correction. The functionals are in x2c-TZVPPall with added diffuse functions, and the VV10 and rVV10 terms are evaluated on densities that were converged without them. CCSD(T) is on restricted Hartree–Fock orbitals in x2c-TZVPPall, with a frozen core, and without the empty natural orbitals that MP2 and HSE06 hardly fill. MP2 adds those orbitals and the step to x2c-QZVPPall with diffuse functions, without extrapolating. Whatever the cluster leaves out, such as most of a molecule's binding by dispersion, stays the hybrid's. As a test of the cut, the change from r²SCAN+rVV10 to HSE06-D3(BJ) in the barrier differs by 0.06 eV between cluster and slab, or 5% of that value. In six steps of deposition, ωB97M-V's values on a cluster lay a mean 0.07 eV (6%) from its values on the whole slab in our DFT code, mostly binding more, and 0.19 eV (25%) for one adsorption.", "zero_point_terms": "They are harmonic, from the vibrations of 13 atoms at and around the reacting bonds, with all the others held. DFT's are from central differences of 0.03 Å, which soften the turning of an X–H, so that a free H₂'s or HF's reads up to about 200i cm⁻¹. "}, "known_errors": ["Where 17 saddles from the same search were set against experiments, mostly for small molecules on silicon and metals, r²SCAN+rVV10's energy from the gas was off by 0.38 eV on average (70% of their mean size), and too low in 16. Against seven measured activation energies of eliminations from silanes, halodisilanes and germanes in the gas, r²SCAN+rVV10 with zero-point terms was off by 0.18 eV on average (8%), and missed our mark on the changes between like reactions (0.28 eV off, or about 100% of their mean size). On those molecules ωB97M-V (7%) and CCSD(T) (5%) met our marks. The highest step of one atom's removal didn't predict the measured activation energies of eight whole etches of Si and SiO₂, and missed our mark. Three of those, all by halogens or their atoms, had a stage for which no path to a stable product was found, and the other five were off by 0.8 eV on average (about 80%). These checks, and any counts of repeated searches, are from calculations in our DFT code, another code. The quickest 26 of 28 steps that were searched afresh in both codes had the same sort of outcome, though in one a search found only a part of the path. Their r²SCAN+rVV10 barriers and other energies differed by a mean 0.018 eV (under 2%), and by at most 0.05 eV but for two reaction energies (0.13 and 0.28 eV), whose searches probably found different products. The other 2 weren't compared.", "In a random 44 steps with a whole barrier, a harder search from another seed moved that by a mean 0.04 eV (3%), and lowered no highest saddle by over 0.05 eV, but in two it found only a barrier 0.3 or 0.5 eV (5 or 48%) higher. Of eight with a partial or stray path, it lowered one by 1.05 eV (75% of those barriers' mean). Of 11 with no barrier, it gave a saddle in one. ", "Energies are electronic ones, extrapolated to no smearing, with no zero-point, thermal or entropy terms and no spin–orbit coupling. They hold for this slab and coverage, and the slab's size wasn't varied for this case.", "A lower adsorbed form may still lie nearby. "], "reacting_bonds": {"mechanism_searched": "The reacting Si atom gains F, and its N gains H. The proton goes by way of NH₃, which takes it and gives up one of its own. The learned potential found no product in which those two stay apart, so they may keep a dative bond (···).", "site_and_mechanism": "by a relay", "bonds_to_form": ["Si85–F142", "N144–H143", "N99–H145"], "bonds_to_break": ["F142–H143", "N144–H145"], "bonds_free_to_break_or_stay": ["Si85–N99"]}, "outcome": "Two saddles were found on the path. The step's largest rise is from the path's start to the products apart.", "values": [{"quantity": "barrier", "definition": "The energy of saddle 2 less that of the path's start. It's the path's largest rise from a minimum to a later saddle.", "eV": {"r²SCAN+rVV10": 1.16, "CCSD(T) on a cluster": 1.3, "HSE06-D3(BJ)": 1.25, "rev-vdW-DF2": 1.19, "RPBE": 1.63, "ωB97M-V on a cluster": 1.26}, "agreement": "The slab's 3 methods with dispersion span 0.09 eV, or 8% of r²SCAN+rVV10's value.", "zero_point_term_to_add_eV": {"r²SCAN+rVV10": -0.01}}, {"quantity": "saddle's energy from the gas", "definition": "The energy of saddle 2 less that of the reactants apart. It's negative where the saddle lies below the gas's level.", "eV": {"r²SCAN+rVV10": -0.13, "CCSD(T) on a cluster": 0.29, "HSE06-D3(BJ)": 0.11, "rev-vdW-DF2": 0.01, "RPBE": 1.08, "ωB97M-V on a cluster": 0.19}, "agreement": "The slab's 3 methods with dispersion disagree on the sign, and span 0.24 eV, or 185% of r²SCAN+rVV10's value. RPBE, without dispersion, has the opposite sign to r²SCAN+rVV10. CCSD(T) on a cluster has the opposite sign to r²SCAN+rVV10. ωB97M-V on a cluster has the opposite sign to r²SCAN+rVV10.", "zero_point_term_to_add_eV": {"r²SCAN+rVV10": 0.15}}, {"quantity": "reverse barrier", "definition": "The energy of saddle 2 less that of the path's end. It's the largest such rise on the way back from the path's end.", "eV": {"r²SCAN+rVV10": 0.24, "CCSD(T) on a cluster": 0.41, "HSE06-D3(BJ)": 0.27, "rev-vdW-DF2": 0.23, "RPBE": 0.4, "ωB97M-V on a cluster": 0.38}, "agreement": "The slab's 3 methods with dispersion span 0.04 eV, or 17% of r²SCAN+rVV10's value.", "zero_point_term_to_add_eV": {"r²SCAN+rVV10": -0.07}}, {"quantity": "largest rise", "definition": "Each method's own largest rise from one state to a later one, between the reactants and the products, among the states that it calculated. In r²SCAN+rVV10 it's from the path's start to the products apart.", "eV": {"r²SCAN+rVV10": 1.43, "CCSD(T) on a cluster": 1.35, "HSE06-D3(BJ)": 1.46, "rev-vdW-DF2": 1.41, "RPBE": 1.63, "ωB97M-V on a cluster": 1.35}, "agreement": "The slab's 3 methods with dispersion span 0.05 eV, or 3% of r²SCAN+rVV10's value.", "zero_point_term_to_add_eV": {"r²SCAN+rVV10": 0.0}}, {"quantity": "adsorption energy", "definition": "The energy of the path's start less that of the reactants apart. It's negative where the gas binds, before it reacts. Only places near the reacting sites were searched.", "eV": {"r²SCAN+rVV10": -1.29, "CCSD(T) on a cluster": -1.01, "HSE06-D3(BJ)": -1.14, "rev-vdW-DF2": -1.18, "RPBE": -0.55, "ωB97M-V on a cluster": -1.07}, "agreement": "The slab's 3 methods with dispersion agree on the sign, and span 0.15 eV, or 12% of r²SCAN+rVV10's value. RPBE, without dispersion, has the same sign as r²SCAN+rVV10.", "zero_point_term_to_add_eV": {"r²SCAN+rVV10": 0.16}}, {"quantity": "reaction energy", "definition": "The energy of the products apart less that of the reactants apart. It's negative where the step releases energy. The surface after was relaxed from this path's end, and may not be in its lowest form.", "eV": {"r²SCAN+rVV10": 0.14, "CCSD(T) on a cluster": 0.34, "HSE06-D3(BJ)": 0.32, "rev-vdW-DF2": 0.23, "RPBE": 0.78, "ωB97M-V on a cluster": 0.28}, "agreement": "The slab's 3 methods with dispersion agree on the sign, and span 0.18 eV, or 129% of r²SCAN+rVV10's value. RPBE, without dispersion, has the same sign as r²SCAN+rVV10.", "zero_point_term_to_add_eV": {"r²SCAN+rVV10": 0.16}}, {"quantity": "reaction energy before anything leaves", "definition": "The energy of the path's end less that of the reactants apart.", "eV": {"r²SCAN+rVV10": -0.37, "CCSD(T) on a cluster": -0.12, "HSE06-D3(BJ)": -0.16, "rev-vdW-DF2": -0.22, "RPBE": 0.68, "ωB97M-V on a cluster": -0.19}, "agreement": "The slab's 3 methods with dispersion agree on the sign, and span 0.21 eV, or 57% of r²SCAN+rVV10's value. RPBE, without dispersion, has the opposite sign to r²SCAN+rVV10.", "zero_point_term_to_add_eV": {"r²SCAN+rVV10": 0.22}}, {"quantity": "desorption energy of what leaves", "definition": "The energy of the products apart less that of the path's end. It includes the surface's relaxation afterwards, and no barrier to it was searched for.", "eV": {"r²SCAN+rVV10": 0.51, "CCSD(T) on a cluster": 0.46, "HSE06-D3(BJ)": 0.48, "rev-vdW-DF2": 0.45, "RPBE": 0.1, "ωB97M-V on a cluster": 0.47}, "agreement": "The slab's 3 methods with dispersion agree on the sign, and span 0.06 eV, or 12% of r²SCAN+rVV10's value. RPBE, without dispersion, has the same sign as r²SCAN+rVV10.", "zero_point_term_to_add_eV": {"r²SCAN+rVV10": -0.05}}], "rate_constants": {"about": "log₁₀ of rates in s⁻¹ over one saddle at one site, by harmonic transition-state theory. Each takes its method's energies, and r²SCAN+rVV10's quantum vibrations of the atoms that the zero-point terms cover, with those under 50 cm⁻¹ raised to that. The spread is that of the methods with dispersion. It isn't the whole error, since tunnelling, other paths, anharmonic motion and the other atoms' entropy are left out. None is given where a barrier is too low for the theory, or from a molecule that the method binds by under 3kT. They haven't been checked against measurements, and aren't rates of growth or etching.", "tables": [{"of": "From the path's start over saddle 2. The molecule can desorb instead, so this doesn't rank gases by how readily they react. The products lie above this saddle, so the whole step can be far slower.", "rates": [{"celsius": 25, "log10_per_second": {"r²SCAN+rVV10": -8.1, "CCSD(T) on a cluster": -10.5, "HSE06-D3(BJ)": -9.7, "rev-vdW-DF2": -8.5, "RPBE": -16.1, "ωB97M-V on a cluster": -9.9}, "spread_in_decades": 2.4}, {"celsius": 250, "log10_per_second": {"r²SCAN+rVV10": 0.1, "CCSD(T) on a cluster": -1.3, "HSE06-D3(BJ)": -0.8, "rev-vdW-DF2": -0.2, "RPBE": -4.5, "ωB97M-V on a cluster": -0.9}, "spread_in_decades": 1.4}, {"celsius": 600, "log10_per_second": {"r²SCAN+rVV10": 4.4, "CCSD(T) on a cluster": 3.6, "HSE06-D3(BJ)": 3.9, "rev-vdW-DF2": 4.3, "RPBE": 1.7, "ωB97M-V on a cluster": 3.8}, "spread_in_decades": 0.8}]}, {"of": "Backwards from the path's end over saddle 2. The molecule can desorb instead, so this doesn't rank gases by how readily they react.", "rates": [{"celsius": 25, "log10_per_second": {"r²SCAN+rVV10": 8.7, "CCSD(T) on a cluster": 5.9, "HSE06-D3(BJ)": 8.2, "rev-vdW-DF2": 8.8, "RPBE": null, "ωB97M-V on a cluster": 6.3}, "spread_in_decades": 2.9}, {"celsius": 250, "log10_per_second": {"r²SCAN+rVV10": 9.8, "CCSD(T) on a cluster": 8.2, "HSE06-D3(BJ)": 9.5, "rev-vdW-DF2": 9.8, "RPBE": null, "ωB97M-V on a cluster": 8.4}, "spread_in_decades": 1.6}, {"celsius": 600, "log10_per_second": {"r²SCAN+rVV10": 10.4, "CCSD(T) on a cluster": 9.4, "HSE06-D3(BJ)": 10.2, "rev-vdW-DF2": 10.4, "RPBE": null, "ωB97M-V on a cluster": 9.5}, "spread_in_decades": 1.0}]}]}, "notes": ["A separate search over sites and conformers found no product of this equation alone that lies more than 0.05 eV below this path's."], "states": {"about": "All of these are r²SCAN+rVV10's, unless a key names another method. An atom's number is its place in the cell, and a bonded neighbour is any atom within about 1.3 times the sum of the covalent radii, which at a saddle can be a mere contact. Energies count from the surface before the step, with any arriving gas far away. An imaginary wavenumber is from DFT's curvature along a direction that the optimiser's model gave, so its size is roughly a lower limit. Stiff vibrations are the harmonic ones above 1300 cm⁻¹, of the atoms around the reacting bonds alone. A slab's gap and edges are those of the whole thin slab at its k-points, surface states and underside included, so they aren't the material's own. Where a molecule has no bound empty level, its LUMO is a state of its box. The dipole is the whole cell's, and is positive where its positive end is on top. Bader's charges are from VASP's smooth valence density, in basins that critic2 found, and in tests lay up to 0.23 e from those of our DFT code (about 6% of Si's, and 10% of H's). ", "in_order": [{"state": "the surface before the step", "is": "a minimum", "lengths_Å": {"Si85–N99": 1.69}, "stiff_vibrations_per_cm": [3535], "bonded_neighbours_Å": {"Si85": "F133 1.60, N99 1.69, N94 1.71, N79 1.72", "N99": "H132 1.01, Si85 1.69, Si72 1.71"}, "bader_charges_e": {"Si85": 3.15, "N99": -2.01}, "gap_eV": {"r²SCAN+rVV10": 4.59, "HSE06-D3(BJ)": 4.98}, "band_edges_from_the_vacuum_eV": {"r²SCAN+rVV10": {"highest_filled": -6.26, "lowest_empty": -1.67}, "HSE06-D3(BJ)": {"highest_filled": -6.93, "lowest_empty": -1.95}}, "dipole_e_Å": -0.95, "angles_deg": {"Si85–N99–Si72": 128}}, {"state": "the first arriving gas", "is": "a molecule of HF", "lengths_Å": {"F142–H143": 0.92}, "stiff_vibrations_per_cm": [4055], "bonded_neighbours_Å": {"F142": "H143 0.92", "H143": "F142 0.92"}, "bader_charges_e": {"F142": -0.77, "H143": 0.77}, "homo_lumo_gap_eV": {"r²SCAN+rVV10": 9.72, "HSE06-D3(BJ)": 10.73}}, {"state": "the second arriving gas", "is": "a molecule of NH₃", "lengths_Å": {"N144–H145": 1.01}, "stiff_vibrations_per_cm": [1663, 1665, 3449, 3570, 3574], "bonded_neighbours_Å": {"N144": "H146 1.01, H145 1.01, H147 1.01", "H145": "N144 1.01"}, "bader_charges_e": {"N144": -1.23, "H145": 0.41}, "homo_lumo_gap_eV": {"r²SCAN+rVV10": 6.21, "HSE06-D3(BJ)": 6.75}}, {"state": "the path's start", "is": "a minimum", "energy_eV": -1.29, "lengths_Å": {"Si85–F142": 4.37, "N144–H143": 1.48, "N99–H145": 5.58, "F142–H143": 1.02, "N144–H145": 1.02, "Si85–N99": 1.69}, "stiff_vibrations_per_cm": [1656, 1658, 2289, 3419, 3445, 3557, 3575], "bonded_neighbours_Å": {"Si85": "F133 1.60, N99 1.69, N94 1.72, N79 1.73", "N99": "H132 1.02, Si85 1.69, Si72 1.71", "F142": "H143 1.02", "H143": "F142 1.02", "N144": "H147 1.01, H146 1.02, H145 1.02", "H145": "N144 1.02"}, "bader_charges_e": {"Si85": 3.15, "N99": -2.03, "F142": -0.8, "H143": 0.7, "N144": -1.28, "H145": 0.48, "sum over the atoms from the gas": 0.03}, "gap_eV": {"r²SCAN+rVV10": 4.63, "HSE06-D3(BJ)": 5.02}, "dipole_e_Å": -0.42}, {"state": "saddle 1", "is": "a saddle", "energy_eV": -0.15, "lengths_Å": {"Si85–F142": 1.75, "N144–H143": 1.03, "N99–H145": 1.79, "F142–H143": 1.92, "N144–H145": 1.07, "Si85–N99": 1.78}, "angles_deg": {"H143–F142–Si85": 130, "N99–Si85–F142": 84, "F142–H143–N144": 124, "H145–N144–H143": 100, "N144–H145–N99": 153, "Si85–N99–H145": 112}, "bonded_neighbours_Å": {"Si85": "F133 1.65, F142 1.75, N94 1.74, N99 1.78, N79 1.89", "N99": "H132 1.02, Si72 1.71, Si85 1.78", "F142": "Si85 1.75", "H143": "N144 1.03", "N144": "H147 1.02, H146 1.02, H143 1.03, H145 1.07", "H145": "N144 1.07"}, "bader_charges_e": {"Si85": 3.18, "N99": -1.94, "F142": -0.86, "H143": 0.56, "N144": -1.3, "H145": 0.56}, "gap_eV": {"r²SCAN+rVV10": 4.54, "HSE06-D3(BJ)": 4.94}, "dipole_e_Å": -0.34}, {"state": "intermediate 1", "is": "a minimum", "energy_eV": -0.18, "lengths_Å": {"Si85–F142": 1.71, "N144–H143": 1.02, "N99–H145": 1.74, "F142–H143": 2.75, "N144–H145": 1.08, "Si85–N99": 1.79}}, {"state": "saddle 2", "is": "a saddle", "energy_eV": -0.13, "lengths_Å": {"Si85–F142": 1.7, "N144–H143": 1.01, "N99–H145": 1.35, "F142–H143": 2.39, "N144–H145": 1.27, "Si85–N99": 1.85}, "angles_deg": {"H143–F142–Si85": 122, "N99–Si85–F142": 82, "F142–H143–N144": 100, "H145–N144–H143": 105, "N144–H145–N99": 172, "Si85–N99–H145": 110}, "imaginary_wavenumber_per_cm": 730, "stiff_vibrations_per_cm": [1556, 1597, 1678, 1706, 3402, 3439, 3558, 3577], "bonded_neighbours_Å": {"Si85": "F133 1.65, F142 1.70, N94 1.73, N99 1.85, N79 1.88", "N99": "H132 1.02, H145 1.35, Si72 1.74, Si85 1.85", "F142": "Si85 1.70", "H143": "N144 1.01", "N144": "H146 1.01, H143 1.01, H147 1.02, H145 1.27", "H145": "N144 1.27, N99 1.35"}, "bader_charges_e": {"Si85": 3.18, "N99": -1.85, "F142": -0.86, "H143": 0.51, "N144": -1.26, "H145": 0.52}, "gap_eV": {"r²SCAN+rVV10": 4.56, "HSE06-D3(BJ)": 4.94}, "dipole_e_Å": -0.63}, {"state": "the path's end", "is": "a minimum", "energy_eV": -0.37, "lengths_Å": {"Si85–F142": 1.67, "N144–H143": 1.02, "N99–H145": 1.03, "F142–H143": 3.23, "N144–H145": 2.4, "Si85–N99": 1.95}, "stiff_vibrations_per_cm": [1580, 1660, 1668, 3306, 3399, 3435, 3548, 3556], "bonded_neighbours_Å": {"Si85": "F133 1.65, F142 1.67, N94 1.73, N79 1.83, N99 1.95", "N99": "H132 1.02, H145 1.03, Si72 1.77, Si85 1.95", "F142": "Si85 1.67", "H143": "N144 1.02", "N144": "H146 1.02, H143 1.02, H147 1.02", "H145": "N99 1.03"}, "bader_charges_e": {"Si85": 3.18, "N99": -1.75, "F142": -0.85, "H143": 0.44, "N144": -1.27, "H145": 0.5}, "gap_eV": {"r²SCAN+rVV10": 4.6, "HSE06-D3(BJ)": 4.99}, "dipole_e_Å": -0.85}, {"state": "the surface after the step", "is": "a minimum", "lengths_Å": {"Si85–F142": 1.66, "N99–H145": 1.02, "Si85–N99": 1.96}, "stiff_vibrations_per_cm": [1580, 3390, 3414], "bonded_neighbours_Å": {"Si85": "F133 1.65, F142 1.66, N94 1.74, N79 1.82, N99 1.96", "N99": "H132 1.02, H145 1.02, Si72 1.77, Si85 1.96", "F142": "Si85 1.66", "H145": "N99 1.02"}, "bader_charges_e": {"Si85": 3.18, "N99": -1.74, "F142": -0.85, "H145": 0.49}, "gap_eV": {"r²SCAN+rVV10": 4.61, "HSE06-D3(BJ)": 5.0}, "band_edges_from_the_vacuum_eV": {"r²SCAN+rVV10": {"highest_filled": -6.47, "lowest_empty": -1.86}, "HSE06-D3(BJ)": {"highest_filled": -7.13, "lowest_empty": -2.12}}, "dipole_e_Å": -1.12}, {"state": "the leaving gas", "is": "a molecule of NH₃", "lengths_Å": {"N144–H143": 1.01}, "stiff_vibrations_per_cm": [1661, 1662, 3443, 3564, 3565], "bonded_neighbours_Å": {"H143": "N144 1.01", "N144": "H147 1.01, H146 1.01, H143 1.01"}, "bader_charges_e": {"H143": 0.39, "N144": -1.2}, "homo_lumo_gap_eV": {"r²SCAN+rVV10": 6.21, "HSE06-D3(BJ)": 6.76}}]}, "structures": {"about": "Positions in Å of the reacting groups and the atoms that hold them, with the vacuum along +z. The minima and saddles are r²SCAN+rVV10's. The slab is periodic in its plane, so two bonded atoms may be printed a cell apart.", "the path's start": "Si72 -1.16 2.41 11.57; N79 1.98 1.40 11.55; Si85 1.52 2.23 12.99; N94 2.19 3.80 13.13; N99 -0.16 2.38 12.96; H132 -0.63 2.76 13.78; F133 2.04 1.40 14.26; F142 -2.12 3.83 14.81; H143 -2.84 3.47 15.44; N144 -3.97 2.92 16.22; H145 -4.84 3.30 15.85; H146 -4.01 1.91 16.14; H147 -3.92 3.16 17.20", "saddle 1": "Si72 -1.15 2.39 11.54; N79 1.96 1.42 11.61; Si85 1.57 2.18 13.29; N94 2.22 3.79 13.15; N99 -0.18 2.27 12.95; H132 -0.56 1.54 13.54; F133 2.71 1.20 13.96; F142 1.04 2.32 14.96; H143 -0.46 3.24 15.71; N144 -1.35 3.37 15.22; H145 -1.05 3.19 14.21; H146 -2.02 2.65 15.48; H147 -1.74 4.30 15.36", "saddle 2": "Si72 -1.17 2.39 11.53; N79 1.93 1.41 11.62; Si85 1.61 2.18 13.31; N94 2.23 3.79 13.15; N99 -0.21 2.26 12.99; H132 -0.45 1.34 13.37; F133 2.79 1.20 13.93; F142 1.08 2.24 14.92; H143 -0.67 3.71 15.63; N144 -1.42 3.39 15.02; H145 -0.83 2.92 13.99; H146 -1.93 2.63 15.46; H147 -2.05 4.16 14.81", "the path's end": "Si72 -1.21 2.42 11.49; N79 1.90 1.39 11.63; Si85 1.68 2.13 13.29; N94 2.24 3.77 13.16; N99 -0.22 2.37 12.95; H132 -0.52 1.52 13.46; F133 2.92 1.22 13.90; F142 1.04 2.01 14.82; H143 -1.21 4.11 15.78; N144 -2.07 3.77 15.36; H145 -0.57 3.08 13.61; H146 -2.19 2.82 15.70; H147 -2.83 4.31 15.76"}, "notes_on_the_results": {"doubts": ["The crystal's own narrow channels run straight through the slab, to its held back. Its lowest empty level lies at its back."]}, "run_times": ["search for the lowest product with the learned potential PET-MAD and D3(BJ), 3 runs (143 to 147 atoms): 277 to 559 s each on 16 vCPUs (AMD EPYC, Intel Xeon).", "search for the step's paths with the learned potential PET-MAD and D3(BJ) (147 atoms): 3,471 s on 16 vCPUs (AMD EPYC).", "starts for a second search with the learned potential PET-MAD and D3(BJ) (147 atoms): 348 s on 8 vCPUs (AMD EPYC).", "searches for saddles and their ends with a learned potential, and not DFT (147 atoms): 59 s on one shared H100.", "single points on a second search's paths with the learned potential PET-MAD and D3(BJ) (147 atoms): 318 s on 4 vCPUs (AMD EPYC).", "first guesses at the step's saddles with the learned potential PET-MAD and D3(BJ) (143 atoms): 428 s on 16 vCPUs (AMD EPYC).", "relaxations with a learned potential, and not DFT (143 atoms): 38 s on one shared H100.", "checks of the proposed structures with the learned potential PET-MAD and D3(BJ) (143 atoms): 39 s on 8 vCPUs (AMD EPYC).", "search for adsorbed complexes with the learned potential PET-MAD and D3(BJ), 2 runs (147 atoms): 898 s each on 16 vCPUs (AMD EPYC).", "single points of a molecule or a capped cluster in HSE06-D3(BJ), ωB97M-V, r²SCAN+rVV10, in a triple-zeta basis, in PySCF, 9 runs (2 to 20 atoms): 8 to 168 s each on 8 vCPUs (AMD EPYC, Intel Xeon).", "CCSD(T) of a molecule or a capped cluster in a triple-zeta basis, with MP2 in a quadruple-zeta one, in PySCF, 4 runs (2 to 14 atoms): 7 to 110 s each on 8 vCPUs (AMD EPYC).", "CCSD(T) of a molecule or a capped cluster in a triple-zeta basis, with MP2 in a quadruple-zeta one, in PySCF, 5 runs (16 to 20 atoms): 254 to 677 s each on 16 vCPUs (AMD EPYC)."]}